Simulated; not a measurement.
{"property": "migration barrier of a dopant or an impurity", "host": "GaP", "host_structure": "zinc-blende", "guest": "Ti", "defect": "interstitial Ti", "charge": 1, "unpaired_electrons": 3, "choice_of_charge": "A rough first look in r²SCAN tried the charges +4, +3, +2, +1 and 0. This one was taken as the lowest of those over part of the gap. It needn't be the stable one at a given Fermi level.", "definition": "The highest point of the lowest path that was found on which the guest can travel without end in at least one direction, counted from the defect's lowest form (a form is a relaxed local minimum), at a fixed charge and spin. As for diffusion in equilibrium, the path needn't pass through that form, though a guest that starts there has to get out of it first. The guest may take a host atom's site while that atom stays beside it (within 3.3 Å for the lowest form, unless the path has a lower one, and about 4.7 Å on the way, or 0.3 Å more in the larger cell). It leaves out the energy to form the defect, and any trapping at others.", "method": "Plane-wave PAW DFT in our DFT code, on the host's r²SCAN lattice, with the supercell fixed and all atoms free. Forms were relaxed from many starts and joined by climbing-image elastic bands, in r²SCAN at 420 eV, in 64 sites with 2×2×2 k-points. The search then went on from its low forms and hops in 216 sites with one mean-value k-point. In all it took 100 relaxations and 53 bands in r²SCAN. r²SCAN's barrier is from single points on the deciding structures, at 520 eV with 2×2×2 k-points. HSE06's adds to each of those the change from r²SCAN to HSE06 in the 64-site cell, where both relaxed the forms and the bands. HSE06 had no search of its own. The number of unpaired electrons was held, and a path on which it changes could be lower. A charged cell has a uniform background, and no correction, which would nearly cancel in a barrier. There is no zero-point, thermal, spin–orbit or added dispersion term.", "known_errors": "Against measured barriers of interstitials, r²SCAN missed 13 in covalent semiconductors, mostly silicon, by 0.11 eV on average (at worst 0.75 too low); 5 of H, Li and He in TiO₂, SnO₂ and In₂O₃ by 0.42 eV on average (at worst 1.15 too low); and 10 loosely measured ones, most in nitrides, by 0.43 eV on average (at worst 1.15 too low). HSE06 did about as well. None was of a halogen or in HfO₂, ZrO₂ or Al₂O₃, and a measured barrier can include trapping or be along a harder direction. The search can miss a lower form or path. A second one, with other random starts and twice the effort, moved 3 of 97 barriers by over 0.1 eV. VASP, on the same structures, came within 0.02 eV of 18 r²SCAN barriers of closed-shell defects in hosts with a gap, on average, and 0.11 at worst.", "migration_barrier_eV": {"r2SCAN": 1.77, "HSE06": 1.82}, "r2SCAN_barrier_is_for_travel": "in all three dimensions", "directions": {"about": "These are r²SCAN's as relaxed, and those by extent count from form A. Directions and planes are in the conventional cell, and stand for their equivalents, which together may span more dimensions than one path does. All but the lowest had a lighter search, and so are upper bounds.", "r2SCAN_barriers_by_extent_of_travel_eV": {"in all three dimensions": 1.77}}, "path": {"about": "Structures and energies here are r²SCAN's as relaxed, before the final single points, and energies count from form A. A letter stands for all of a form's copies by symmetry, and a hop may be taken either way. Up to five of the lowest forms are listed, with those on the path. Other atoms than those named may lie well off their sites.", "forms": {"A": {"r2SCAN_energy_eV": 0.0, "is": "Ti between the sites. Nearest to the guest are 4 Ga at 2.56 Å and 6 P at 2.73 Å."}, "B": {"r2SCAN_energy_eV": 0.57, "is": "Ti between the sites. Nearest to the guest are 4 P at 2.42 to 2.43 Å and 6 Ga at 2.83 to 2.84 Å."}, "C": {"r2SCAN_energy_eV": 2.17, "is": "Ti on a site of Ga, with a displaced Ga atom 2.5 Å from it. Nearest to the guest are 4 P at 2.41 to 2.49 Å and 1 Ga at 2.51 Å."}}, "hops": [{"hop": 1, "between": ["A", "B"], "largest_moves": "Ti by 2.4 Å", "r2SCAN_energies_along_it_eV": [0.0, 0.46, 1.77, 1.46, 0.88, 0.57], "is_the_highest": true, "its_moments_or_occupations_change_on_the_way": true}], "a_sequence_of_hops_that_repeats": [1, 1], "at_the_highest_saddle": "Nearest to the guest are 3 P at 2.40 to 2.44 Å and 3 Ga at 2.48 to 2.58 Å."}, "other_spins_with_energies_over_this_lowest_form": [{"unpaired_electrons": 1, "lowest_form_eV": {"r2SCAN_in_the_smaller_cell": 0.42}, "top_of_its_path_eV": {"r2SCAN_in_the_smaller_cell": 1.85}}], "r2SCAN_as_relaxed_by_sites_in_the_supercell_eV": {"64": 1.81, "216": 1.77, "64, for the larger cell's form and saddle": 1.81}, "structures": {"about": "The cells are the host's r²SCAN ones. The atoms are those within 4.5 Å of the guest, in Å from it, as r²SCAN relaxed them. The saddle needn't lie beside the lowest form.", "space_group": "F-43m (216)", "conventional_cell_ang": [[5.451, 0.0, 0.0], [0.0, 5.451, 0.0], [0.0, 0.0, 5.451]], "supercell_ang": [[0.0, -16.353, 0.0], [-16.353, 0.0, 0.0], [0.0, 0.0, -16.353]], "lowest_form": ["Ti 0.00 0.00 0.00", "Ga 1.48 -1.48 1.48", "Ga 1.48 1.48 -1.48", "Ga -1.48 1.48 1.48", "Ga -1.48 -1.48 -1.48", "P 2.73 0.00 0.00", "P 0.00 -2.73 0.00", "P 0.00 0.00 2.73", "P 0.00 2.73 0.00", "P 0.00 0.00 -2.73", "P -2.73 0.00 0.00"], "highest_saddle": ["Ti 0.00 0.00 0.00", "P 0.56 -2.27 -0.55", "P -2.27 0.49 -0.70", "P 0.71 0.50 2.28", "Ga -0.86 2.15 0.90", "Ga -0.92 -0.92 -2.21", "Ga 2.22 -0.91 0.93", "Ga 1.93 1.88 -1.90", "P 0.58 3.31 -0.56", "P 0.58 0.52 -3.33", "P 3.35 0.52 -0.56", "Ga -3.53 -0.86 0.78", "Ga -0.76 -0.86 3.55", "P -2.13 -2.20 2.14", "Ga -0.79 -3.63 0.81"]}, "warnings_in_any_run_including_those_set_aside": {"cutoff_below_recommended": "The cutoff of 420 eV is below the recommended 500 eV.", "changed_orbitals": "An atom's p, d or f electrons moved to other orbitals or atoms between two SCF runs.", "neb_electronic_states": "The barrier may be based on energies from two different electronic states.", "neb_end_point": "The last end point has a residual force of 0.0565 eV/Å, so the barrier from this end point is underestimated.", "barrier_in_doubt": "Irregular forces or failed SCFs left it unclear whether the highest-energy image is a first-order saddle point."}, "run_times": ["a first look at one charge, with several r²SCAN relaxations side by side, in our DFT code (65 atoms): 1,987 s on 16 vCPUs (AMD EPYC).", "a stretch of the search, which is many r²SCAN relaxations and elastic bands, in our DFT code, 12 runs (65 atoms): 2,170 to 8,159 s each on 16 vCPUs (AMD EPYC).", "r²SCAN single point, in our DFT code, 6 runs (65 atoms): 45 to 142 s each on 16 vCPUs (AMD EPYC).", "a stretch of the search, which is many r²SCAN relaxations and elastic bands, in our DFT code (217 atoms): 3,546 s on 32 vCPUs (AMD EPYC).", "r²SCAN single point, at the higher cutoff and on the finer mesh, in our DFT code, 2 runs (217 atoms): 655 to 814 s each on 16 vCPUs (AMD EPYC).", "r²SCAN single point, at the higher cutoff and on the finer mesh, in our DFT code (217 atoms): 537 s on 32 vCPUs (AMD EPYC).", "relaxations in r²SCAN and then in HSE06, in our DFT code (65 atoms): 739 s on 16 vCPUs (Intel Xeon).", "elastic bands in r²SCAN and then in HSE06, with their ends' relaxations, in our DFT code (65 atoms): 1,541 s on 16 vCPUs (AMD EPYC).", "elastic bands in r²SCAN and then in HSE06, with their ends' relaxations, in our DFT code, 2 runs (65 atoms): 1,325 to 2,695 s each on 32 vCPUs (AMD EPYC, Intel Xeon).", "HSE06 single point, in our DFT code (65 atoms): 657 s on 16 vCPUs (AMD EPYC)."]}